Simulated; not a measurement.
{"formula": "C21H13CdNO4", "space_group": "P-1", "property": "surface energy and band edges", "of": {"face": "(0 1 -1)", "terminations": ["2 H, with 2 C (out of C2H) at 0.19 Å and Cd2C8O4 at 0.55 Å beneath it as cut", "H (out of C2H), with O at 0.49 Å beneath it as cut"]}, "method": {"name": "r²SCAN+rVV10 on a slab", "program": "dft"}, "notes": ["The cut isn't flat, but goes round some atoms.", "The cut breaks 3.3 Cd–O (2.34 to 2.54 Å), 1.1 H–C (1.08 Å) and 1.1 N–Cd (2.28 Å) bonds per nm², for the two new faces together.", "The slab's two sides differ, so its energy and stress are their means, and any pair of numbers is in the order of the terminations.", "The slab is bare and stoichiometric. A learned potential (PET-OMat) chose its cut.", "The remaining notes are on the crystal's structure and ground state.", "The gap in r²SCAN+rVV10 is typically 20 to 30% too narrow, by our tests."], "caution": "Some of these results are doubtful; see the notes after them.", "values": {"mean_surface_energy_J_per_m2": null, "ionisation_energy_eV": null, "electron_affinity_eV": null}, "structure": {"cell": {"a": 7.675, "b": 10.469, "c": 11.573, "alpha": 111.43, "beta": 94.89, "gamma": 106.32}, "sites": [["N", "2i", 0.1622, 0.3448, 0.1148], ["H", "2i", 0.0319, 0.327, 0.3797], ["H", "2i", 0.0654, 0.4766, 0.2534], ["H", "2i", 0.1093, 0.0973, 0.2994], ["H", "2i", 0.1701, 0.2544, 0.718], ["H", "2i", 0.209, 0.9236, 0.1279], ["H", "2i", 0.2861, 0.2551, 0.9052], ["H", "2i", 0.317, 0.8608, 0.9281], ["H", "2i", 0.3002, 0.7251, 0.7247], ["H", "2i", 0.3776, 0.1502, 0.5907], ["H", "2i", 0.3605, 0.0296, 0.8175], ["H", "2i", 0.3636, 0.7241, 0.517], ["H", "2i", 0.4176, 0.9618, 0.3989], ["H", "2i", 0.4781, 0.6183, 0.3228], ["Cd", "2i", 0.2576, 0.5198, 0.0392], ["C", "2i", 0.0509, 0.1654, 0.6512], ["C", "2i", 0.0786, 0.0581, 0.5446], ["C", "2i", 0.079, 0.2915, 0.2914], ["C", "2i", 0.0998, 0.3773, 0.221], ["C", "2i", 0.1224, 0.1662, 0.2476], ["C", "2i", 0.126, 0.8418, 0.33], ["C", "2i", 0.1586, 0.7267, 0.2201], ["C", "2i", 0.1841, 0.1254, 0.1325], ["C", "2i", 0.2039, 0.2193, 0.0676], ["C", "2i", 0.2263, 0.9959, 0.0793], ["C", "2i", 0.2584, 0.0627, 0.5225], ["C", "2i", 0.281, 0.9579, 0.4177], ["C", "2i", 0.2683, 0.1823, 0.9534], ["C", "2i", 0.2868, 0.9613, 0.9673], ["C", "2i", 0.309, 0.0559, 0.9047], ["C", "2i", 0.3678, 0.5508, 0.8345], ["C", "2i", 0.3615, 0.6497, 0.6665], ["C", "2i", 0.3968, 0.6489, 0.5522], ["C", "2i", 0.4067, 0.5516, 0.7113], ["C", "2i", 0.4778, 0.5499, 0.4777], ["C", "2i", 0.4853, 0.4542, 0.6403], ["O", "2i", 0.0245, 0.6323, 0.1317], ["O", "2i", 0.2824, 0.6302, 0.8955], ["O", "2i", 0.324, 0.7265, 0.2213], ["O", "2i", 0.4181, 0.4647, 0.8739]], "relaxed_in": "r²SCAN+rVV10", "starting_structure": "a measured one from the Crystallography Open Database", "slab": {"atoms": 240, "thickness_A": 26.9, "surface_cell": {"a": 7.67, "b": 12.45, "gamma": 71.6}}}, "ground_state": {"method": "r²SCAN+rVV10", "program": "dft", "energy_above_hull_meV_per_atom": 168, "magnetic_order": "none"}, "notes_on_the_results": {"notes": ["As cut, the slab has an electric field inside, from a polar cut or from charge that passes between its sides, and it wasn't relaxed. Another termination of this face needn't have one. Such a field tilts a slab's levels, and makes its energy depend on its thickness. So its figures are unreliable, and none is given as a value."], "on_the_method": {"known_error": "None applies, since it gives no value."}}, "run_times": {"this_property": ["The learned potential PET-OMat, first guess at the structure, which DFT may not use (80 atoms): 76 s on 4 vCPUs (AMD EPYC).", "The learned potential PET-OMat, screening and relaxations of candidate slabs, 8 runs: from 9 s (at most 128 atoms) to 13 min (at most 200 atoms, 7 faces) on 16 vCPUs, summing to 41 min.", "r²SCAN+rVV10 relaxation in a fixed cell, 4 runs (4 k-points, cell with vacuum): from 83 s (160 atoms, 15 steps) to 11 min (240 atoms, 27 steps) on 16 vCPUs, summing to 19 min.", "r²SCAN+rVV10 single point, 25 runs: from 10 s (80 atoms, 16 k-points) to 21 min (240 atoms, 30 k-points, cell with vacuum) on 16 vCPUs, summing to 2.2 h.", "r²SCAN+rVV10 single point with band energies, 4 runs: from 18 s (80 atoms, 12 k-points, bands at 1 k-point) to 3.1 min (240 atoms, 4 k-points, bands at 14 k-points, cell with vacuum) on 16 vCPUs (Intel Xeon), summing to 6.4 min.", "HSE06 single point with band energies (80 atoms, 12 k-points, bands at 3 k-points): 2.2 min on 32 vCPUs (Intel Xeon).", "HSE06 single point, 2 runs (160 atoms, 4 k-points, cell with vacuum): 2.9 to 5.5 min each on 16 vCPUs.", "Together these used 56 vCPU-hours.", "These runs were for 8 cuts of its faces together."]}}